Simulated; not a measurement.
{"formula": "CuCoP2O7", "space_group": "P1", "property": "quasiparticle band gap", "method": {"name": "G₀W₀ from r²SCAN, without phonons or spin–orbit coupling, but for the values that name the coupling", "program": "VASP 6.6.1", "known_error": "In our tests on 16 magnetic insulators of 3d metals, G₀W₀ from r²SCAN missed the measured gap, mostly an optical one, by 0.35 eV on average and by 1.1 at worst, and was usually too narrow."}, "notes": ["The d orbitals of Co are filled as in the ground state, but neither r²SCAN nor G₀W₀ has a U.", "Whether the gap is direct is judged in the zone of the magnetic cell, which is twice as large as the crystal's primitive cell and folds its bands.", "VASP gives the quasiparticle levels, in the ground state's magnetic order, and our own scripts extrapolate them in k-points and basis and interpolate them between k-points.", "The remaining notes are on the crystal's structure and ground state.", "r²SCAN binds monovalent Cu in oxides too weakly against divalent Cu and the metal, by about 0.1 eV for each Cu atom in our test against measurement. So it makes Cu₂O unstable against CuO and Cu, though the real one is stable.", "r²SCAN+U can choose the wrong magnetic order, or give one to a crystal that really has none.", "With a U, an order of the d orbitals can distort a crystal far more than it really does."], "caution": "Some of these results are doubtful; see the notes after them.", "structure": {"cell": {"a": 4.555, "b": 5.231, "c": 5.411, "alpha": 101.29, "beta": 100.87, "gamma": 101.12}, "sites": [["Cu", "1a", 0, 0, 0], ["Co", "1a", 0.9897, 0.6456, 0.4066], ["P", "1a", 0.4231, 0.5123, 0.895], ["P", "1a", 0.6038, 0.1, 0.4763], ["O", "1a", 0.2399, 0.6717, 0.7521], ["O", "1a", 0.243, 0.3541, 0.0467], ["O", "1a", 0.2905, 0.9322, 0.3093], ["O", "1a", 0.5323, 0.3089, 0.6952], ["O", "1a", 0.7277, 0.6955, 0.0681], ["O", "1a", 0.7874, 0.932, 0.6183], ["O", "1a", 0.7883, 0.2535, 0.3249]], "relaxed_in": "r²SCAN+U (U = 2.3 eV on Co)", "starting_structure": "a calculated one from the Materials Project"}, "values": {"band_gap_eV": 2.29, "gap_type": "indirect, but nearly direct", "least_direct_gap_eV": 2.32, "numerical_error_eV": 0.08, "band_gap_with_spin_orbit_eV": 2.28, "band_gap_in_r²SCAN_eV": 0.43, "quasiparticle_weight_at_valence_top": 0.64, "quasiparticle_weight_at_conduction_bottom": 0.63}, "ground_state": {"method": "r²SCAN+U", "program": "our DFT code", "energy_above_hull_meV_per_atom": 25, "band_gap_eV": 1.3, "magnetic_order": "antiferromagnetic"}, "notes_on_the_results": {"notes": ["Other k-points, in another valley or along a flat band, lie so near an edge in energy that whether the gap is direct is too close to tell.", "By their charge within the atoms' spheres, at the nearest k-points that were calculated, the states at the top are 79% Co d and 10% O p, and those at the bottom 72% Cu d and 16% O p. In these runs r²SCAN's own gap is 0.43 eV. The electrons' permittivity ε∞, in the RPA on r²SCAN's orbitals, is 3.7 on the finest mesh. The quasiparticles' weights Z are 0.64 at the top and 0.63 at the bottom.", "Convergence: meshes of 8 and 12 k-points, with the screening and the empty bands cut off at 100 eV, put the two edge states 2.66 eV apart. Extrapolating the mesh changes that by 0.00 eV, and extrapolating the basis by −0.37 eV. These steps are numerical, and only their sum is G₀W₀'s gap. The basis's effect was found on a coarse mesh, with cutoffs of up to 350 eV, and carried to these states by a fit on their orbitals. The gap's numerical error is about ±0.08 eV, mostly from the basis.", "With spin–orbit coupling and the spins along c, the gap is 2.28 eV. The shifts are those of like states in self-consistent r²SCAN+U, at the edges' k-points and others near them in energy. That run has a U of 4 eV, starts from the collinear filling of the d orbitals, and tries no other.", "The remaining notes are on the crystal's structure and ground state.", "The crystal's relaxation began in space group C2 with 11 atoms in the primitive cell, and didn't keep that symmetry.", "The crystal lies 25 meV per atom above another structure of this formula, one built by analogy with a form of ZnCoP₂O₇, in space group P2_1/c."]}, "run_times": {"this_property": ["Our DFT code, r²SCAN+U single point with band energies (22 atoms, 168 k-points, bands at 5 k-points, spin-polarised): 29 s on 16 vCPUs (AMD EPYC)."]}}